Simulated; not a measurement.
{"formula": "C14H11Br2Cu2N5", "space_group": "P-1", "property": "Bader charges", "method": {"name": "r²SCAN+rVV10, with Bader's analysis of the density", "program": "our DFT code", "known_error": "In our tests on over 100 crystals, our DFT code's and VASP's mean charges of an element differed by 0.01 e in the median, and by about 0.3 e at most, in perchlorates, where our DFT code's match a calculation with all the electrons."}, "notes": ["Sites are numbered by element in the order of the structure's list, and are given only where an element's atoms differ by 0.05 e or more.", "A Bader charge is not an oxidation state: in a salt it's usually smaller, and in an alloy it also counts how the atoms share the space.", "Our own script averages the atoms' charges, and gives any maximum of the density on a bond between two like atoms of a non-metal or metalloid to those atoms.", "The remaining notes are on the crystal's structure and ground state.", "r²SCAN binds monovalent Cu in halides too weakly against divalent Cu and the metal, by 0.3 to 0.5 eV for each Cu atom in our tests against measurement. So it makes the real CuCl, CuBr and CuI unstable, and halides with less Cu too stable.", "r²SCAN+rVV10 puts Cu's and Ag's filled d levels too high, so such a compound's gap is typically 0.6 to 1.1 eV too narrow, and can close."], "values": {"mean_charges_e": {"Cu": 0.6, "C": 0.34, "N": -1.3, "H": 0.16, "Br": -0.58}, "charges_of_unlike_sites_e": {"Cu1": 0.63, "Cu2": 0.58, "C1": 1.68, "C2": 0.55, "C3": -0.02, "C4": 0.53, "C5": 0.53, "C6": -0.03, "C7": -0.03, "C8": 0.57, "C9": -0.02, "C10": -0.02, "C11": -0.03, "C12": -0.02, "C13": 0.54, "C14": 0.53, "H1": 0.49, "H2": 0.45, "H3": 0.07, "H4": 0.1, "H5": 0.08, "H6": 0.09, "H7": 0.09, "H8": 0.09, "H9": 0.08, "H10": 0.1, "H11": 0.07}, "mean_basin_volumes_Å3": {"Cu": 14.1, "C": 9.5, "N": 13.8, "H": 5.6, "Br": 34.9}}, "structure": {"cell": {"a": 7.19, "b": 9.895, "c": 11.354, "alpha": 71.45, "beta": 84.33, "gamma": 72.17}, "sites": [["Cu", "2i", 0.0189, 0.2366, 0.197], ["Cu", "2i", 0.2196, 0.3918, 0.0361], ["C", "2i", 0.0995, 0.6218, 0.5953], ["C", "2i", 0.0886, 0.0386, 0.7976], ["C", "2i", 0.1592, 0.1599, 0.7439], ["C", "2i", 0.1827, 0.9508, 0.6289], ["C", "2i", 0.1893, 0.8324, 0.5749], ["C", "2i", 0.2418, 0.177, 0.626], ["C", "2i", 0.2568, 0.0701, 0.5684], ["C", "2i", 0.2686, 0.7087, 0.4201], ["C", "2i", 0.2698, 0.8287, 0.459], ["C", "2i", 0.3678, 0.6865, 0.305], ["C", "2i", 0.4024, 0.805, 0.2078], ["C", "2i", 0.4367, 0.5444, 0.2907], ["C", "2i", 0.4561, 0.4748, 0.8139], ["C", "2i", 0.5088, 0.7761, 0.1059], ["N", "2i", 0.0028, 0.5251, 0.66], ["N", "2i", 0.0949, 0.9381, 0.7408], ["N", "2i", 0.1102, 0.7263, 0.6455], ["N", "2i", 0.1816, 0.6065, 0.4872], ["N", "2i", 0.415, 0.3619, 0.9042], ["H", "2i", 0.0472, 0.5294, 0.3868], ["H", "2i", 0.0745, 0.4535, 0.2651], ["H", "2i", 0.0199, 0.0223, 0.8885], ["H", "2i", 0.1442, 0.2408, 0.7923], ["H", "2i", 0.2935, 0.2731, 0.5797], ["H", "2i", 0.3214, 0.0813, 0.4767], ["H", "2i", 0.3338, 0.9137, 0.4022], ["H", "2i", 0.3494, 0.919, 0.2107], ["H", "2i", 0.4116, 0.4486, 0.362], ["H", "2i", 0.3982, 0.5842, 0.8264], ["H", "2i", 0.461, 0.1349, 0.9711], ["Br", "2i", 0.0894, 0.6576, 0.0188], ["Br", "2i", 0.3653, 0.1977, 0.2235]], "relaxed_in": "r²SCAN+rVV10", "starting_structure": "a measured one from the Crystallography Open Database"}, "ground_state": {"method": "r²SCAN+rVV10", "program": "our DFT code", "energy_above_hull_meV_per_atom": 202, "magnetic_order": "none"}, "notes_on_the_results": {"notes": ["The remaining notes are on the crystal's structure and ground state.", "Its volume ends 5% smaller than in the measured structure from which it began. The calculation leaves out thermal and zero-point expansion."]}, "run_times": {"this_property": ["Our DFT code, r²SCAN+rVV10 single point with Bader charges (68 atoms, 72 k-points): 58 s on 16 vCPUs (AMD EPYC)."]}}